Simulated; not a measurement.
{"formula": "BaYCuO3", "space_group": "Cmcm", "property": "electric field gradients and quadrupole couplings", "method": {"name": "r²SCAN", "program": "dft", "known_error": "In our tests on 74 crystals, 83 quadrupole couplings of various elements lay typically 10% from the measured ones, and within 25% four times in five, though small ones can be far off."}, "notes": ["The gradients are for atoms at rest. Vzz is the tensor's principal value of largest size. A coupling is the size of eQVzz/h, for the isotope's tabulated quadrupole moment Q (Stone, IAEA, INDC(NDS)-0833, 2021). A site's number counts its element's sites in the structure's order.", "The remaining notes are on the crystal's structure and ground state.", "r²SCAN binds monovalent Cu in oxides too weakly against divalent Cu and the metal, by about 0.1 eV for each Cu atom in our test against measurement. So it makes Cu₂O unstable against CuO and Cu, though the real one is stable.", "r²SCAN puts Cu's and Ag's filled d levels too high, so such a compound's gap is typically 0.8 to 1.5 eV too narrow, and can close."], "values": {"sites": {"Ba": {"Vzz_1e21_V_per_m2": 9.9, "asymmetry": 0.19, "isotope": "137Ba", "quadrupole_coupling_size_MHz": 56.5, "highest_NQR_line_MHz": 28.4}, "Y": {"Vzz_1e21_V_per_m2": 11.0, "asymmetry": 0.67}, "Cu": {"Vzz_1e21_V_per_m2": -12.1, "asymmetry": 0.24, "Vzz_axis": "along c (towards a neighbouring O)", "isotope": "63Cu", "quadrupole_coupling_size_MHz": 64.6, "highest_NQR_line_MHz": 32.6}, "O1": {"Vzz_1e21_V_per_m2": 2.02, "asymmetry": 0.58, "isotope": "17O", "quadrupole_coupling_size_MHz": 1.25, "highest_NQR_line_MHz": 0.354}, "O2": {"Vzz_1e21_V_per_m2": 4.71, "asymmetry": 0.35, "isotope": "17O", "quadrupole_coupling_size_MHz": 2.91, "highest_NQR_line_MHz": 0.855}}}, "structure": {"cell": {"a": 3.701, "b": 13.165, "c": 8.389}, "sites": [["Ba", "4c", 0, 0.3061, 0.25], ["Y", "4a", 0, 0, 0], ["Cu", "4c", 0, 0.606, 0.25], ["O", "4c", 0, 0.9373, 0.25], ["O", "8f", 0, 0.3902, 0.5354]], "relaxed_in": "r²SCAN", "starting_structure": "a calculated one from the Alexandria database"}, "ground_state": {"method": "r²SCAN", "program": "dft", "energy_above_hull_meV_per_atom": 83, "magnetic_order": "none"}, "notes_on_the_results": {"notes": ["By Löwdin's projections, Cu's d orbitals hold 9.60 electrons, and dxy + dx²−y² − (dxz + dyz)/2 − dz² is +0.30, with z along the axis of Vzz. These counts move charge from anions to cations, so they compare only between sites with like neighbours, and to about 0.03 electron. A positive imbalance makes Vzz more positive, but uneven p orbitals, which aren't counted, often outweigh it."]}, "run_times": {"this_property": ["r²SCAN single point with electric field gradients (12 atoms, 240 k-points): 20 s on 4 vCPUs (AMD EPYC).", "r²SCAN single point (12 atoms, 240 k-points): 32 s on 4 vCPUs (AMD EPYC).", "Together these used 3.5 vCPU-minutes."]}}